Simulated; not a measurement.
{"formula": "Cs2TlCoF6", "space_group": "Immm", "property": "Bader charges", "method": {"name": "r²SCAN+U (U = 2.3 eV on Co), with Bader's analysis of the density", "program": "our DFT code", "known_error": "In our tests on over 100 crystals, our DFT code's and VASP's mean charges of an element differed by 0.01 e in the median, and by about 0.3 e at most, in perchlorates, where our DFT code's match a calculation with all the electrons."}, "notes": ["A Bader charge is not an oxidation state: in a salt it's usually smaller, and in an alloy it also counts how the atoms share the space.", "Our own script averages the atoms' charges, and gives any maximum of the density on a bond between two like atoms of a non-metal or metalloid to those atoms.", "The values leave out spin–orbit coupling.", "The remaining notes are on the crystal's structure and ground state.", "In our tests on five chlorides and bromides, the gap in r²SCAN with a U was up to 1.5 eV too narrow. We have tested no fluoride, whose gap may be several eV too narrow.", "r²SCAN+U can choose the wrong magnetic order, or give one to a crystal that really has none.", "With a U, an order of the d orbitals can distort a crystal far more than it really does."], "structure": {"cell": {"a": 6.451, "b": 6.485, "c": 9.201}, "sites": [["Cs", "4i", 0, 0, 0.2504], ["Tl", "2b", 0, 0.5, 0.5], ["Co", "2d", 0.5, 0, 0.5], ["F", "4j", 0.5, 0, 0.2877], ["F", "8n", 0.2066, 0.2878, 0]], "relaxed_in": "r²SCAN+U (U = 2.3 eV on Co)", "starting_structure": "a calculated one from the Materials Project"}, "values": {"mean_charges_e": {"Cs": 0.92, "Tl": 0.89, "Co": 1.97, "F": -0.78}, "mean_basin_volumes_Å3": {"Cs": 34.3, "Tl": 26.1, "Co": 7.2, "F": 15.1}}, "ground_state": {"method": "r²SCAN+U", "program": "our DFT code", "energy_above_hull_meV_per_atom": 21, "magnetic_order": "antiferromagnetic"}, "notes_on_the_results": {"notes": ["The remaining notes are on the crystal's structure and ground state.", "The crystal's structure is within 0.1 Å of space group Fm-3m.", "The crystal's relaxation began in space group Fm-3m with 10 atoms in the primitive cell, and didn't keep that symmetry."]}, "run_times": {"this_property": ["Our DFT code, r²SCAN+U single point with Bader charges (20 atoms, 108 k-points, spin-polarised): 39 s on 16 vCPUs (Intel Xeon)."]}}